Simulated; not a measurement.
{"formula": "Y2Mo3O12", "space_group": "Pba2", "property": "point defect", "of": {"defect": "F on O's site", "site": ["O", "4c", 0.1823, 0.3746, 0.6427]}, "method": {"name": "HSE06 supercell at one k-point, with the atoms held where r²SCAN left them after a search in PBEsol, and corrected for its size", "program": "VASP 6.6.1, with our DFT code for the band gap and the permittivities, and pydefect 0.10.1 for the correction"}, "notes": ["Only the nearest neighbours are listed, so longer bonds may be left out.", "In such a compound of Mo, HSE06's gap may be too wide as well as too narrow, and the levels' depths err with it.", "The remaining notes are on the crystal's structure and ground state.", "A real form can lie above another if it is made at high pressure or temperature. DFT can also misrank two forms, as r²SCAN puts rutile above anatase, and hcp Co above bcc.", "In a wide-gap oxide of Ti, V, Nb, Ta, Mo or W, the gap in r²SCAN is typically 0 to 15% below the measured edge of absorption, by our tests."], "caution": "Some of these results are doubtful; see the notes after them.", "structure": {"cell": {"a": 10.319, "b": 10.353, "c": 10.601}, "sites": [["Y", "4c", 0.0067, 0.1876, 0], ["Y", "4c", 0.1878, 0.5038, 0.4744], ["Mo", "4c", 0.0026, 0.7937, 0.38], ["Mo", "4c", 0.205, 0.5119, 0.0936], ["Mo", "4c", 0.2422, 0.7563, 0.7368], ["O", "4c", 0.0065, 0.3726, 0.4284], ["O", "4c", 0.0224, 0.1951, 0.2166], ["O", "4c", 0.1188, 0.1168, 0.4566], ["O", "4c", 0.1141, 0.3854, 0.0278], ["O", "4c", 0.122, 0.8291, 0.8306], ["O", "4c", 0.1279, 0.9945, 0.0476], ["O", "4c", 0.1446, 0.1807, 0.837], ["O", "4c", 0.1546, 0.665, 0.0419], ["O", "4c", 0.1589, 0.8475, 0.4185], ["O", "4c", 0.1695, 0.6421, 0.6363], ["O", "4c", 0.1823, 0.3746, 0.6427], ["O", "4c", 0.1921, 0.5105, 0.2583]], "relaxed_in": "r²SCAN", "starting_structure": "a measured one from the Crystallography Open Database"}, "values": {"host_band_gap_eV": 5.03, "stable_charges": [1, 0], "transition_levels": [{"charges": "+1/0", "above_valence_band_eV": 4.07, "below_conduction_band_eV": 0.96}]}, "ground_state": {"method": "r²SCAN", "program": "our DFT code", "energy_above_hull_meV_per_atom": 7, "magnetic_order": "none"}, "notes_on_the_results": {"notes": ["Charges from +1 to −1 were calculated, in a supercell of 68 atoms whose images lie 10.3 Å apart. There, at one mean-value k-point, away from Γ, VASP relaxed 13 defect structures with PBEsol, and then, with r²SCAN, the best at each charge that the defect held. A relaxation stops, often at its first step in the second functional, once it is predicted to gain under 4 meV more in the first or 8 meV in the second, and that gain is counted. One that runs out of steps may have up to 50 meV left. The size correction (after Kumagai and Oba) uses a static permittivity of 8.2 to 8.4 by axis. Of three sites it is on the one that is lowest at a charge of +1, by 0.31 and 0.48 eV in PBEsol. Its other charges were started only there, and on another site its levels may differ. Of the twelve sites that O has, only three were calculated.", "VASP then ran HSE06 on three of the defect's structures and on the perfect cell, with the atoms held. Those are the states that were stable in r²SCAN or might become so, and the hybrid hasn't tested any other charge. The valence-band top is the perfect cell's highest level, moved by r²SCAN's step from its k-point to the true top, and the gap of 5.0 eV is HSE06's by our DFT code.", "As the Fermi level rises through the gap, the defect's charge goes from +1 to 0. (+1/0) lies 4.07 eV above the valence-band top and 0.96 eV below the conduction-band bottom. No negative state was found to be stable in the gap.", "Counting from the valence-band top, the study from r²SCAN's energies, in the same gap, has (+1/0) at 4.16 eV.", "At a charge of +1, it has 1 Mo at 1.89 Å and 1 Y at 2.37 Å, where O had 1 Mo at 1.76 Å and 1 Y at 2.23 Å. At a charge of 0, with one unpaired electron and 81% of the atoms' spin on one Mo, it has 1 Mo at 1.96 Å and 1 Y at 2.28 Å, where O had 1 Mo at 1.76 Å and 1 Y at 2.23 Å.", "At a charge of +1, HSE06 leaves a force of 0.9 eV/Å, net of any in the perfect cell, on an atom, so that state might gain up to some tenths of an eV by relaxing.", "The remaining notes are on the crystal's structure and ground state.", "The crystal lies 7 meV per atom above another structure of this formula, one built by analogy with a form of Sm₂Mo₃O₁₂, in space group C2/c."], "on_the_method": {"known_error": "Twenty donors' levels were 0.13 eV from measured ones on average, but the eight deeper than 0.1 eV were 0.3 off and the worst 1.2."}}, "run_times": {"this_property": ["Our DFT code, r²SCAN single point (68 atoms, 3×3×3 k-mesh): 26 s on 16 vCPUs (AMD EPYC).", "Our DFT code, HSE06 single point with band energies (68 atoms, 4 k-points, bands at 2 k-points): 5.6 min on 32 vCPUs (AMD EPYC).", "Our DFT code, r²SCAN single point with band energies (68 atoms, 3×3×3 k-mesh, bands at 4 k-points): 28 s on 16 vCPUs (AMD EPYC).", "Our DFT code, r²SCAN DFPT Γ-point phonons, permittivity and Born charges with their ground state (68 atoms, 3×3×3 k-mesh, further k-points of its own for the field's response): 20 min on 16 vCPUs (AMD EPYC).", "pydefect, finite-size charge corrections, 14 runs: 2 to 3 s each on 4 vCPUs, summing to 29 s.", "Its runs, timed or not, include those on the perfect crystal, and the semilocal search for the defect's structures."]}}